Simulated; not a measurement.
{"formula": "HgCdTe2", "space_group": "P3m1", "property": "point defect", "of": {"defect": "Hg vacancy"}, "method": {"name": "r²SCAN+rVV10 supercell at one k-point, searched from several starting structures in PBEsol, corrected for its size, and set against HSE06's band edges", "program": "VASP 6.6.1, with our DFT code for the band edges and the permittivity, and pydefect 0.10.1 for the correction", "known_error": "This sort of defect wasn't checked systematically, but donors' levels deeper than 0.1 eV were 0.4 eV from measured ones on average, and anion vacancies' 0.6 eV; formation energies were 0.5 eV off for Schottky and Frenkel pairs, nearly all in halides, and a like calculation of neutral oxygen vacancies was 0.8 eV off."}, "notes": ["At a charge of 0 or above, the vacancy's holes can bond the anions around it in many ways. So further starting structures brought those anions together, or moved one towards the empty site. The most promising new structures, if any, were also relaxed in r²SCAN+rVV10, and count where it finds them clearly lower. A still lower one isn't ruled out.", "Only the nearest neighbours are listed, so longer bonds may be left out.", "The remaining notes are on the crystal's structure and ground state.", "With spin–orbit coupling a gap in r²SCAN+rVV10 is usually too narrow, so it needn't be nearer the real one than the gap without."], "caution": "Some of these results are doubtful; see the notes after them.", "structure": {"cell": {"a": 4.606, "c": 7.556}, "sites": [["Hg", "1a", 0, 0, 0], ["Cd", "1b", "1/3", "2/3", 0.4985], ["Te", "1a", 0, 0, 0.3747], ["Te", "1b", "1/3", "2/3", 0.8731]], "relaxed_in": "r²SCAN+rVV10", "starting_structure": "a calculated one from the Open Quantum Materials Database"}, "values": {"host_band_gap_eV": 0.61, "stable_charges": [0, -2], "further_charges_may_be_stable": true, "transition_levels": [{"charges": "0/-2", "above_valence_band_eV": 0.27, "below_conduction_band_eV": 0.34}], "formation_energy_with_fermi_level_at_valence_band_top_eV": {"+3": 1.86, "+2": 1.44, "0": 1.27, "-2": 1.81}, "formation_energy_with_fermi_level_in_mid_gap_eV": 1.19, "growth_for_these_energies": {"favours_the_defect": "most", "chemical_potentials_from_elements_at_0_K_eV": {"Hg": -0.32}, "in_equilibrium_with": ["the phases into which the crystal would decompose, in its place", "elemental Te", "solid HgTe from the Materials Project"]}, "opposite_growth": {"chemical_potentials_from_elements_at_0_K_eV": {"Hg": 0.0}, "in_equilibrium_with": ["the phases into which the crystal would decompose, in its place", "elemental Hg"], "adds_to_formation_energy_eV": 0.32}}, "ground_state": {"method": "r²SCAN+rVV10", "program": "our DFT code", "energy_above_hull_meV_per_atom": 9, "magnetic_order": "none"}, "notes_on_the_results": {"notes": ["Charges from +4 to −2 were calculated, in a supercell of 48 atoms whose images lie 11.9 Å apart. There, at one mean-value k-point, away from Γ, VASP relaxed 33 defect structures with PBEsol, and then, with r²SCAN+rVV10, the best at each charge that the defect held. A relaxation stops, often at its first step in the second functional, once it is predicted to gain under 4 meV more in the first or 8 meV in the second, and that gain is counted. One that runs out of steps may have up to 50 meV left. The size correction (after Kumagai and Oba) uses a static permittivity of 14.0 to 14.4 by axis, from our DFT code's perturbation theory with r²SCAN. That functional gives this crystal a direct gap of only 0.24 eV, so the permittivity is a rough one, from a coarse k-mesh that avoids the points of high symmetry.", "Aligned by the mean electrostatic potential, HSE06's valence-band top lies 0.20 eV below r²SCAN+rVV10's, and its conduction-band bottom 0.21 eV above r²SCAN+rVV10's, whose gap is 0.20 eV with the supercell's settings. Spin–orbit coupling is left out, and may narrow that gap by up to a few tenths of an eV. Unless it is said below, a deep level stays put while those edges move, so its depth changes by that edge's shift.", "The level (0/−2) takes more than one electron at once, but there the charge −1 lies 0.10 eV higher by a hydrogen-like estimate, so near that a negative U isn't shown. No positive state was found to be stable in the gap (though the crossing (+2/0) lies only 0.09 eV inside the valence band).", "At a charge of −2, its 4 nearest Te (at first 2.83 Å away) move about 0.3 Å inwards. At a charge of 0, its 4 nearest Te (at first 2.83 Å away) move by 0.3 to 0.7 Å inwards, and two Te have formed a bond of 2.82 Å.", "At a charge of +2 it or the atoms near it can rearrange, but the best such structure that was found misses being stable by 0.17 eV where it comes nearest: one Te atom nearby moves 1.7 Å towards the site, and then has 2 Te at 2.80 Å and 1 Cd at 3.02 Å.", "These energies put the crystal 9 meV per atom above its competing phases of other formulas, which is within the functional's error, so it is taken as level with them, which narrows the chemical potentials' range or fixes them.", "With the Fermi level at the valence-band top, the formation energy is 2.33 eV at a charge of +4. By these runs that charge is never stable, and in a larger cell the defect may not keep it.", "Another form of this crystal is 5 meV per atom lower, so this one may be unstable to a distortion that this supercell can't hold.", "The remaining notes are on the crystal's structure and ground state.", "In r²SCAN+rVV10, a gap as narrow as this crystal's is often half the real one, or less."]}, "run_times": {"this_property": ["Our DFT code, r²SCAN single point, 2 runs (4 atoms): 4 s (75 k-points) and 8 s (320 k-points) on 4 vCPUs (AMD EPYC).", "Our DFT code, r²SCAN single point with band energies, 4 runs (4 atoms, 196 k-points): from 7 s (bands at 7 k-points) to 11 s (bands at 117 k-points) on 4 vCPUs (AMD EPYC), summing to 35 s.", "Our DFT code, HSE06 single point (4 atoms, 144 k-points): 26 s on 16 vCPUs (AMD EPYC).", "Our DFT code, HSE06 single point with band energies (4 atoms, 144 k-points, bands at 4 k-points): 45 s on 16 vCPUs (AMD EPYC).", "Our DFT code, r²SCAN DFPT permittivity and Born charges with their ground state (4 atoms, 75 k-points): 2.5 min on 4 vCPUs (AMD EPYC).", "Our DFT code, r²SCAN DFPT Γ-point phonons with their ground state (4 atoms, 75 k-points): 6.7 min on 4 vCPUs (AMD EPYC).", "pydefect, finite-size charge corrections, 28 runs: 2 to 3 s each on 4 vCPUs, summing to 59 s.", "Its runs, timed or not, include those on the perfect crystal, and any on an element, but not those behind its hull of competing phases."]}}